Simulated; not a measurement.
{"formula": "RbTl2VCl5", "space_group": "Immm", "property": "altermagnetism and spin splitting", "method": {"name": "r²SCAN+U+rVV10 (U = 1 eV on V)", "program": "dft", "known_error": "Its classing of a given order agreed with a second analysis for all 137 antiferromagnets in our tests, so it is as sure as the calculated order and structure."}, "notes": ["The values leave out spin–orbit coupling.", "The remaining notes are on the crystal's structure and ground state.", "In our tests on five chlorides and bromides, the gap in r²SCAN with a U was up to 1.5 eV too narrow.", "With spin–orbit coupling a gap in r²SCAN+U+rVV10 is usually too narrow, so it needn't be nearer the real one than the gap without.", "r²SCAN+U+rVV10 can choose the wrong magnetic order, or give one to a crystal that really has none."], "values": {"is_altermagnet": false, "largest_spin_moment_within_a_sphere_μB": 2.44}, "structure": {"cell": {"a": 4.845, "b": 7.178, "c": 15.029}, "sites": [["Rb", "2a", 0, 0, 0], ["Tl", "4j", 0.5, 0, 0.2936], ["V", "2c", 0.5, 0.5, 0], ["Cl", "2d", 0.5, 0, 0.5], ["Cl", "8l", 0, 0.2446, 0.3811]], "relaxed_in": "r²SCAN+U+rVV10 (U = 1 eV on V)", "starting_structure": "a calculated one from the Alexandria database"}, "ground_state": {"method": "r²SCAN+U+rVV10", "program": "dft", "energy_above_hull_meV_per_atom": 41, "magnetic_order": "antiferromagnetic"}, "notes_on_the_results": {"notes": ["In the calculated order, spins are opposed in all of the V–V pairs at 4.84 Å. The real crystal's pattern can be another.", "It isn't an altermagnet, since a translation takes one spin's atoms to the other's, which makes the two spins' bands the same at every k-point. None of the orders that were searched is one."]}}